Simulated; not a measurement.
{"formula": "LaPO4", "space_group": "P2_1/c", "property": "relaxed structure and ground state", "method": {"name": "r²SCAN", "program": "ABINIT 10.8.3", "in_general": "The crystal is relaxed with density functional theory in ABINIT, a plane-wave PAW code, using r²SCAN, a meta-GGA functional, with spin. DFT starts from a learned potential's guess (PET-MAD or PET-OMat) where that lies near the starting structure, and from the starting structure too where the guess goes far. A few collinear magnetic orders are tried wherever a moment survives, and the relaxation keeps the starting symmetry unless such an order lowers it. All this is at 0 K, for perfectly ordered crystals, without zero-point energy, spin–orbit coupling, a Hubbard U or long-range dispersion forces. ABINIT's PAW files are the JTH set, which was made with PBE.", "caveats": ["With this program's PAW files, the formation energies of some oxides, nitrides and fluorides lay 0.04 to 0.07 eV per atom from another program's in tests."]}, "structure": {"cell": {"a": 6.522, "b": 7.109, "c": 8.312, "beta": 126.45}, "sites": [["La", "4e", 0.1818, 0.1599, 0.2825], ["P", "4e", 0.3078, 0.6637, 0.1953], ["O", "4e", 0.1173, 0.6695, 0.6194], ["O", "4e", 0.1957, 0.5077, 0.2504], ["O", "4e", 0.3293, 0.6074, 0.0266], ["O", "4e", 0.4189, 0.215, 0.1289]], "relaxed_in": "r²SCAN", "starting_structure": "a measured one from the Crystallography Open Database", "before_relaxation": {"space_group": "P2_1/c", "cell": {"a": 6.503, "b": 7.071, "c": 8.28, "beta": 126.59}, "sites": [["La", "4e", 0.1809, 0.1603, 0.2815], ["P", "4e", 0.3074, 0.6639, 0.1953], ["O", "4e", 0.1165, 0.6685, 0.6201], ["O", "4e", 0.1974, 0.5077, 0.2497], ["O", "4e", 0.327, 0.6071, 0.0252], ["O", "4e", 0.4176, 0.2168, 0.1277]]}}, "values": {"volume_Å3_per_atom": 12.92, "density_g_per_cm3": 5.01, "formation_energy_eV_per_atom": -3.261, "band_gap_eV": 5.46, "least_direct_gap_eV": 5.48, "magnetic_order": "none"}, "measured": ["Measured at an unlisted temperature: a = 6.503 Å, b = 7.071 Å, c = 8.280 Å and β = 126.59° (Ni et al., American Mineralogist 80, 21, 1995; COD 9001647). The relaxed volume is 1.4% larger. In the measured cell, the relaxed fractional coordinates put every atom within 0.02 Å of its measured place."], "notes_on_the_results": {"notes": ["Relaxed LaPO₄: space group P2_1/c, 24 atoms in the primitive cell, 12.92 Å³ per atom, 5.01 g/cm³", "Neighbours: La has 9 O at 2.49 to 2.80 Å [1 more O at 3.21 Å]. P has 4 O (1 at 1.53, 2 at 1.54 and 1 at 1.55 Å). O1 has 1 P at 1.55 Å and 3 La (1 at 2.61, 1 at 2.69 and 1 at 2.80 Å). O2 has 1 P at 1.54 Å and 2 La at 2.49 and 2.55 Å. O3 has 1 P at 1.54 Å and 2 La at 2.52 and 2.61 Å. O4 has 1 P at 1.53 Å and 2 La at 2.49 and 2.55 Å.", "Formation energy: −3.261 eV per atom, from double hcp La (space group P6_3/mmc), black P (space group Cmce; measured enthalpies start from red P or else from white P, which lies higher) and O₂ molecules.", "Magnetism: no moments survive from a start with parallel spins.", "Band gap (r²SCAN): 5.46 eV, indirect, from the zone-boundary point k = (0.5, 0, 0) to a point near k = (0.31, 0.01, −0.38). The least direct gap is 5.48 eV, at the zone-boundary point k = (0.5, 0, 0). Here k is in the reciprocal axes of the conventional cell."]}, "run_times": {"this_calculation": ["ABINIT, r²SCAN single point, 2 runs (24 atoms): 5.3 min (16 k-points, spin-polarised, light settings) and 9.4 min (72 k-points) on 16 vCPUs (AMD EPYC).", "The learned potential PET-OMat, finite-difference Hessian to precondition DFT's relaxation (24 atoms): 12 s on 4 vCPUs (AMD EPYC).", "ABINIT, r²SCAN relaxation (24 atoms, 16 k-points, 2 steps): 6.1 min on 16 vCPUs (AMD EPYC).", "ABINIT, r²SCAN single point with band energies (24 atoms, 36 k-points, bands at 121 k-points): 16 min on 16 vCPUs (Intel Xeon).", "Together these used 9.7 vCPU-hours."]}}